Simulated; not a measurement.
{"formula": "BaRuZn2Ge", "space_group": "P4/mmm", "property": "Mössbauer parameters", "of": {"nucleus": "99Ru"}, "method": {"name": "r²SCAN", "program": "dft", "known_error": "In our tests its isomer shifts missed 11 measured ones by 0.06 mm/s on average, of a range of 1.9."}, "notes": ["The parameters are for atoms at rest. Velocities are for the γ ray of 89.4 keV. The coupling is eQVzz, for the excited level's tabulated quadrupole moment Q of +231 mb (Stone, IAEA, INDC(NDS)-0833, 2021).", "The isomer shift is against Ru metal, from the density at the nucleus by a straight line that is fitted to the measured shifts of 11 sites. Four of those are complex ions, which we calculated in salts of our own choice. We haven't compared this nucleus's calculated couplings with measured ones."], "values": {"sites": {"Ru": {"isomer_shift_mm_per_s": -0.24, "quadrupole_coupling_mm_per_s": 0.09, "Vzz_1e21_V_per_m2": 1.16, "asymmetry": 0, "Vzz_axis": "along c (towards a neighbouring Ge)"}}}, "structure": {"cell": {"a": 4.918, "c": 4.698}, "sites": [["Ba", "1a", 0, 0, 0], ["Ru", "1d", 0.5, 0.5, 0.5], ["Zn", "2e", 0, 0.5, 0.5], ["Ge", "1c", 0.5, 0.5, 0]], "relaxed_in": "r²SCAN", "starting_structure": "a calculated one from the Alexandria database"}, "ground_state": {"method": "r²SCAN", "program": "dft", "energy_above_hull_meV_per_atom": 35, "magnetic_order": "none"}, "notes_on_the_results": {"notes": ["By Löwdin's projections, Ru's d orbitals hold 7.79 electrons, and dxy + dx²−y² − (dxz + dyz)/2 − dz² is +0.39, with z along the axis of Vzz. These counts move charge from anions to cations, so they compare only between sites with like neighbours, and to about 0.03 electron. A positive imbalance makes Vzz more positive, but uneven p orbitals, which aren't counted, often outweigh it."]}, "run_times": {"this_property": ["r²SCAN single point with electric field gradients, 2 runs (5 atoms): 21 s (1,620 k-points) and 37 s (3,528 k-points) on 4 vCPUs (AMD EPYC).", "r²SCAN single point (5 atoms, 768 k-points): 17 s on 4 vCPUs (AMD EPYC).", "Together these used 5.0 vCPU-minutes."]}}